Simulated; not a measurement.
{"series": "V through openings in monolayer 1T-PtS₂", "what_changes": "the opening", "about": "These values are gathered from the members' own records, and the series may have further members that aren't given here. A pair of members is compared in the methods that have both. The methods disagree on it if two put it in opposite orders, each by more than any stated margin, and it's otherwise too close to tell if one is within that margin. Signs are counted likewise. A percentage is null where the mean size is within the margin. Agreement between methods doesn't show that they're right.", "quantities": [{"quantity": "the barrier for one neutral atom to pass through, from where it lands on the upper face (0 where it falls into the opening; a low one can hide a deep trap, as it leaves out the energy to get away), in eV", "methods_and_checks": ["Plane-wave PAW DFT in our DFT code, on a neutral, free-standing sheet. r²SCAN+rVV10 (in TaS₂ and NbS₂, rev-vdW-DF2) relaxed the minima and paths, which the learned potential PET-MAD-S 1.6 proposed, and the other functionals are single points at its structures. The barriers are unchecked, as we found no measured one for a metal's passage through a known opening. Against related measurements, mostly on supported sheets or bulk crystals, r²SCAN+rVV10 missed two of our marks. Taking a top under the free atom's energy plus 0.3 eV as passable, it gave 4 of 5 reported outcomes (3 of them inferred with DFT's help), but not the only one that was blocked, Au at bilayer silica. For K on graphene it gave a binding 46% (0.46 eV) stronger, and a height just over 7% lower, than those on graphite, against marks of 25% and 7%. It met our marks on 6 bond lengths in graphene's holes (1.2% off on average; 4 are EXAFS fits of N-doped carbon powders) and on adatoms' sites and magnetism (5 of 6 right, but not Co's site). The search can miss a lower path or minimum. A second one, with other random starts and twice the effort, moved 5 of 58 random cases' barriers by over 0.1 eV: one down by 0.4 eV (53%), and four up by 8 to 14%. Another learned potential led DFT to a barrier over 0.1 eV lower in 2 of 27 (by 4 to 5%), and to such a deeper minimum in 1 of 28 (by 7% of its binding). Cells about twice as large moved 10 barriers by 0.05 eV on average (1.5% of their mean, but 45% of the smallest), and their binding energies by up to 7%, though the cases that depend most on the k-mesh weren't among them. In 4 cases VASP, on the same structures, differed by up to 0.02 eV in the barrier (at most 8%) and up to 0.13 eV in the binding energy (29% of that one)."], "members": [{"member": "no defect", "note": "In its deepest minimum the guest has taken the site of one Pt, which it has pushed 1.7 Å away. That minimum still counts, as that atom keeps at least half of its bonds.", "r²SCAN+rVV10": 1.93, "HSE06+rVV10": 2.13, "rev-vdW-DF2": 1.7, "RPBE": 1.88}, {"member": "one S vacancy in the upper face", "note": "A trap lies on the path, out of which the atom has to climb about 2.1 eV in r²SCAN+rVV10, more than the barrier from above. On the way from below the atom meets a trap, out of which it has to climb about 2.9 eV in r²SCAN+rVV10, more than the barrier from that side.", "r²SCAN+rVV10": 1.51, "HSE06+rVV10": 1.7, "rev-vdW-DF2": 1.3, "RPBE": 1.35}, {"member": "two S vacancies, one in each face and as close as they can be", "note": "A trap lies on the path, out of which the atom has to climb about 2.3 eV in r²SCAN+rVV10, more than the barrier from above. The finer k-mesh moved r²SCAN+rVV10's barrier from 0.70 to 0.53 eV, so it probably depends on the cell's size too. ", "r²SCAN+rVV10": 0.53, "HSE06+rVV10": 0.47, "rev-vdW-DF2": 0.51, "RPBE": 0.41}], "agreement": {"margin": 0.1, "all methods": {"on_each_member's_sign": {"agree": 3, "disagree": 0}, "on_each_pair's_order": {"agree": 3, "disagree": 0}}, "HSE06+rVV10 against r²SCAN+rVV10": {"on_each_member's_sign": {"agree": 3, "disagree": 0}, "on_each_pair's_order": {"agree": 3, "disagree": 0}, "mean_difference": 0.11, "mean_absolute_difference_as_percent_of_the_mean_size": 11.3, "mean_absolute_difference_in_changes_between_members_as_percent_of_their_mean_size": 18.6}, "rev-vdW-DF2 against r²SCAN+rVV10": {"on_each_member's_sign": {"agree": 3, "disagree": 0}, "on_each_pair's_order": {"agree": 3, "disagree": 0}, "mean_difference": -0.153, "mean_absolute_difference_as_percent_of_the_mean_size": 11.6, "mean_absolute_difference_in_changes_between_members_as_percent_of_their_mean_size": 15.0}, "RPBE against r²SCAN+rVV10": {"on_each_member's_sign": {"agree": 3, "disagree": 0}, "on_each_pair's_order": {"agree": 3, "disagree": 0}, "mean_difference": -0.11, "mean_absolute_difference_as_percent_of_the_mean_size": 8.3, "mean_absolute_difference_in_changes_between_members_as_percent_of_their_mean_size": 7.9}}}, {"quantity": "the atom's binding energy in the deepest minimum that was found at the opening with the sheet's atoms in their places, from the free atom (positive where it binds), in eV", "methods_and_checks": ["Plane-wave PAW DFT in our DFT code, on a neutral, free-standing sheet. r²SCAN+rVV10 (in TaS₂ and NbS₂, rev-vdW-DF2) relaxed the minima and paths, which the learned potential PET-MAD-S 1.6 proposed, and the other functionals are single points at its structures. The barriers are unchecked, as we found no measured one for a metal's passage through a known opening. Against related measurements, mostly on supported sheets or bulk crystals, r²SCAN+rVV10 missed two of our marks. Taking a top under the free atom's energy plus 0.3 eV as passable, it gave 4 of 5 reported outcomes (3 of them inferred with DFT's help), but not the only one that was blocked, Au at bilayer silica. For K on graphene it gave a binding 46% (0.46 eV) stronger, and a height just over 7% lower, than those on graphite, against marks of 25% and 7%. It met our marks on 6 bond lengths in graphene's holes (1.2% off on average; 4 are EXAFS fits of N-doped carbon powders) and on adatoms' sites and magnetism (5 of 6 right, but not Co's site). The search can miss a lower path or minimum. A second one, with other random starts and twice the effort, moved 5 of 58 random cases' barriers by over 0.1 eV: one down by 0.4 eV (53%), and four up by 8 to 14%. Another learned potential led DFT to a barrier over 0.1 eV lower in 2 of 27 (by 4 to 5%), and to such a deeper minimum in 1 of 28 (by 7% of its binding). Cells about twice as large moved 10 barriers by 0.05 eV on average (1.5% of their mean, but 45% of the smallest), and their binding energies by up to 7%, though the cases that depend most on the k-mesh weren't among them. In 4 cases VASP, on the same structures, differed by up to 0.02 eV in the barrier (at most 8%) and up to 0.13 eV in the binding energy (29% of that one)."], "members": [{"member": "no defect", "note": "In its deepest minimum the guest has taken the site of one Pt, which it has pushed 1.7 Å away. That minimum still counts, as that atom keeps at least half of its bonds.", "r²SCAN+rVV10": 4.72, "HSE06+rVV10": 4.13, "rev-vdW-DF2": 5.06, "RPBE": 4.44}, {"member": "one S vacancy in the upper face", "note": "In r²SCAN+rVV10 a minimum with an atom of the sheet out of its place lies 1.34 eV deeper.", "r²SCAN+rVV10": 4.76, "HSE06+rVV10": 4.4, "rev-vdW-DF2": 4.81, "RPBE": 3.94}, {"member": "two S vacancies, one in each face and as close as they can be", "note": "In r²SCAN+rVV10 a minimum with an atom of the sheet out of its place lies 1.58 eV deeper. The finer k-mesh moved r²SCAN+rVV10's barrier from 0.70 to 0.53 eV, so it probably depends on the cell's size too. ", "r²SCAN+rVV10": 5.0, "HSE06+rVV10": 4.72, "rev-vdW-DF2": 4.98, "RPBE": 4.28}], "agreement": {"margin": 0.1, "all methods": {"on_each_member's_sign": {"agree": 3, "disagree": 0}, "on_each_pair's_order": {"agree": 1, "disagree": 2}}, "HSE06+rVV10 against r²SCAN+rVV10": {"on_each_member's_sign": {"agree": 3, "disagree": 0}, "on_each_pair's_order": {"agree": 2, "disagree": 0, "too_close_to_tell": 1}, "mean_difference": -0.41, "mean_absolute_difference_as_percent_of_the_mean_size": 8.5, "mean_absolute_difference_in_changes_between_members_as_percent_of_their_mean_size": 110.7}, "rev-vdW-DF2 against r²SCAN+rVV10": {"on_each_member's_sign": {"agree": 3, "disagree": 0}, "on_each_pair's_order": {"agree": 1, "disagree": 0, "too_close_to_tell": 2}, "mean_difference": 0.123, "mean_absolute_difference_as_percent_of_the_mean_size": 2.8, "mean_absolute_difference_in_changes_between_members_as_percent_of_their_mean_size": 128.6}, "RPBE against r²SCAN+rVV10": {"on_each_member's_sign": {"agree": 3, "disagree": 0}, "on_each_pair's_order": {"agree": 1, "disagree": 1, "too_close_to_tell": 1}, "mean_difference": -0.607, "mean_absolute_difference_as_percent_of_the_mean_size": 12.6, "mean_absolute_difference_in_changes_between_members_as_percent_of_their_mean_size": 192.9}}}]}